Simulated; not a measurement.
{"series": "added N (1/12 for each (1×1) cell), on bare close-packed faces of the class: metal", "what_changes": "the material, and with it the slab's cell and thickness", "about": "These values are gathered from the members' own records, and the series may have further members that aren't given here. A pair of members is compared in the methods that have both. The methods disagree on it if two put it in opposite orders, each by more than any stated margin, and it's otherwise too close to tell if one is within that margin. Signs are counted likewise. A percentage is null where the mean size is within the margin. Agreement between methods doesn't show that they're right.", "quantities": [{"quantity": "the mean energy of 1/2 N₂(g) → N(surface), in eV", "methods_and_checks": ["r²SCAN+rVV10, on the lowest structures that a search on learned potentials and DFT's relaxations found. A mean or a change counts from the starting surface. RPBE and rev-vdW-DF2 are single points on the r²SCAN+rVV10 structures and lattice, and of those only rev-vdW-DF2 has dispersion. The cell keeps the untreated lattice, so a modified layer can be strained. Energies have no zero-point, thermal or spin–orbit terms, and none is a barrier. Against measurements, r²SCAN+rVV10 overbound atoms on metals by a mean 12% of their bonds (28% for halogens), where RPBE erred by 5%, and its shifts of levels were off by 38%. Both missed our marks."], "members": [{"member": "bare Ag(111), at 1.2 per nm²", "note": "The added atoms lie on the surface, and break none of its back bonds.", "r²SCAN+rVV10": 2.88, "RPBE": 3.32, "rev-vdW-DF2": 2.87}, {"member": "bare Al(111), at 1.2 per nm²", "note": "Back bonds broken in the cell: 2. Added atoms that lie beneath a neighbour: 0. A structure with no broken back bond, and no added atom beneath a neighbour, is within 0.01 eV for each added atom, which is too near to rank.", "r²SCAN+rVV10": -1.41, "RPBE": -0.58, "rev-vdW-DF2": -1.25}, {"member": "bare Cu(111), at 1.5 per nm²", "note": "The added atoms lie on the surface, and break none of its back bonds.", "r²SCAN+rVV10": 1.22, "RPBE": 1.88, "rev-vdW-DF2": 1.41}, {"member": "bare Ir(111), at 1.3 per nm²", "note": "The added atoms lie on the surface, and break none of its back bonds.", "r²SCAN+rVV10": -0.38, "RPBE": 0.16, "rev-vdW-DF2": -0.29}, {"member": "bare Rh(111), at 1.3 per nm²", "note": "The added atoms lie on the surface, and break none of its back bonds. Its own record lists a doubt.", "r²SCAN+rVV10": -0.59, "RPBE": -0.03, "rev-vdW-DF2": -0.49}, {"member": "bare Ru(0001), at 1.3 per nm²", "note": "The added atoms lie on the surface, and break none of its back bonds.", "r²SCAN+rVV10": -1.43, "RPBE": -0.79, "rev-vdW-DF2": -1.26}], "agreement": {"margin": 0.03, "all methods": {"on_each_member's_sign": {"agree": 4, "disagree": 1, "too_close_to_tell": 1}, "on_each_pair's_order": {"agree": 14, "disagree": 0, "too_close_to_tell": 1}}, "RPBE against r²SCAN+rVV10": {"on_each_member's_sign": {"agree": 4, "disagree": 1, "too_close_to_tell": 1}, "on_each_pair's_order": {"agree": 14, "disagree": 0, "too_close_to_tell": 1}, "mean_difference": 0.612, "mean_absolute_difference_as_percent_of_the_mean_size": 46.4, "mean_absolute_difference_in_changes_between_members_as_percent_of_their_mean_size": 8.1}, "rev-vdW-DF2 against r²SCAN+rVV10": {"on_each_member's_sign": {"agree": 6, "disagree": 0}, "on_each_pair's_order": {"agree": 14, "disagree": 0, "too_close_to_tell": 1}, "mean_difference": 0.117, "mean_absolute_difference_as_percent_of_the_mean_size": 9.1, "mean_absolute_difference_in_changes_between_members_as_percent_of_their_mean_size": 4.4}}}, {"quantity": "the change of the work function, in eV", "methods_and_checks": [{"for": ["bare Ag(111), at 1.2 per nm²", "bare Cu(111), at 1.5 per nm²", "bare Ir(111), at 1.3 per nm²", "bare Rh(111), at 1.3 per nm²", "bare Ru(0001), at 1.3 per nm²"], "about": "r²SCAN+rVV10, on the lowest structures that a search on learned potentials and DFT's relaxations found. A mean or a change counts from the starting surface. RPBE and rev-vdW-DF2 are single points on the r²SCAN+rVV10 structures and lattice, and of those only rev-vdW-DF2 has dispersion. The cell keeps the untreated lattice, so a modified layer can be strained. Energies have no zero-point, thermal or spin–orbit terms, and none is a barrier. Against measurements, r²SCAN+rVV10 overbound atoms on metals by a mean 12% of their bonds (28% for halogens), where RPBE erred by 5%, and its shifts of levels were off by 38%. Both missed our marks."}, {"for": ["bare Al(111), at 1.2 per nm²"], "about": "r²SCAN+rVV10, on the lowest structures that a search on learned potentials and DFT's relaxations found. A mean or a change counts from the starting surface. RPBE and rev-vdW-DF2 are single points on the r²SCAN+rVV10 structures and lattice, and of those only rev-vdW-DF2 has dispersion. The cell keeps the untreated lattice, so a modified layer can be strained. Energies have no zero-point, thermal or spin–orbit terms, and none is a barrier. Against measurements, r²SCAN+rVV10 overbound atoms on metals by a mean 12% of their bonds (28% for halogens), where RPBE erred by 5%, and its shifts of levels were off by 38%. Both missed our marks. A rebuilt layer's shift of levels depends on the structure that its search ended in, which all the methods share. In 76 such layers a second search moved it by a mean 22% (0.24 eV) in r²SCAN+rVV10, and by up to 2 eV, with a change of sign. It moved 78 plain overlayers' shifts by a mean 4%, and seven of those by 0.05 to 0.5 eV."}], "members": [{"member": "bare Ag(111), at 1.2 per nm²", "r²SCAN+rVV10": 0.35, "RPBE": 0.35, "rev-vdW-DF2": 0.34}, {"member": "bare Al(111), at 1.2 per nm²", "r²SCAN+rVV10": -0.13, "RPBE": -0.13, "rev-vdW-DF2": -0.11}, {"member": "bare Cu(111), at 1.5 per nm²", "r²SCAN+rVV10": 0.28, "RPBE": 0.27, "rev-vdW-DF2": 0.28}, {"member": "bare Ir(111), at 1.3 per nm²", "r²SCAN+rVV10": 0.02, "RPBE": 0.02, "rev-vdW-DF2": 0.02}, {"member": "bare Rh(111), at 1.3 per nm²", "note": "Its own record lists a doubt.", "r²SCAN+rVV10": 0.12, "RPBE": 0.11, "rev-vdW-DF2": 0.1}, {"member": "bare Ru(0001), at 1.3 per nm²", "r²SCAN+rVV10": 0.11, "RPBE": 0.11, "rev-vdW-DF2": 0.11}], "agreement": {"margin": 0.03, "all methods": {"on_each_member's_sign": {"agree": 5, "disagree": 0, "too_close_to_tell": 1}, "on_each_pair's_order": {"agree": 14, "disagree": 0, "too_close_to_tell": 1}}, "RPBE against r²SCAN+rVV10": {"on_each_member's_sign": {"agree": 5, "disagree": 0, "too_close_to_tell": 1}, "on_each_pair's_order": {"agree": 14, "disagree": 0, "too_close_to_tell": 1}, "mean_difference": -0.00333, "mean_absolute_difference_as_percent_of_the_mean_size": 2.0, "mean_absolute_difference_in_changes_between_members_as_percent_of_their_mean_size": 2.5}, "rev-vdW-DF2 against r²SCAN+rVV10": {"on_each_member's_sign": {"agree": 5, "disagree": 0, "too_close_to_tell": 1}, "on_each_pair's_order": {"agree": 14, "disagree": 0, "too_close_to_tell": 1}, "mean_difference": -0.00167, "mean_absolute_difference_as_percent_of_the_mean_size": 5.0, "mean_absolute_difference_in_changes_between_members_as_percent_of_their_mean_size": 7.2}}}]}